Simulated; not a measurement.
{"formula": "Sr2MgPt4Ga3", "space_group": "P-4m2", "property": "Bader charges", "method": {"name": "r²SCAN, with Bader's analysis of the density", "program": "our DFT code", "known_error": "In our tests on over 100 crystals, our DFT code's and VASP's mean charges of an element differed by 0.01 e in the median, and by about 0.3 e at most, in perchlorates, where our DFT code's match a calculation with all the electrons."}, "notes": ["Sites are numbered by element in the order of the structure's list, and are given only where an element's atoms differ by 0.05 e or more.", "A Bader charge is not an oxidation state: in a salt it's usually smaller, and in an alloy it also counts how the atoms share the space.", "Our own script averages the atoms' charges, and gives any maximum of the density on a bond between two like atoms of a non-metal or metalloid to those atoms.", "Electrons between the atoms, as in an electride, count as an atom's unless the density has a maximum there.", "The values leave out spin–orbit coupling."], "structure": {"cell": {"a": 4.238, "c": 11.054}, "sites": [["Sr", "2g", 0, 0.5, 0.2549], ["Mg", "1a", 0, 0, 0], ["Pt", "1c", 0.5, 0.5, 0.5], ["Pt", "1d", 0, 0, 0.5], ["Pt", "2g", 0, 0.5, 0.8594], ["Ga", "1b", 0.5, 0.5, 0], ["Ga", "2g", 0, 0.5, 0.6275]], "relaxed_in": "r²SCAN", "starting_structure": "a calculated one from the Alexandria database"}, "values": {"mean_charges_e": {"Sr": 1.42, "Mg": 1.56, "Pt": -1.37, "Ga": 0.37}, "charges_of_unlike_sites_e": {"Pt1": -0.91, "Pt2": -0.92, "Pt3": -1.83, "Ga1": 0.25, "Ga2": 0.43}, "mean_basin_volumes_Å3": {"Sr": 17.8, "Mg": 6.1, "Pt": 27.4, "Ga": 15.7}}, "ground_state": {"method": "r²SCAN", "program": "our DFT code", "energy_above_hull_meV_per_atom": 0, "magnetic_order": "none"}, "repeats": [{"of": "Bader's analysis", "report": ["The program critic2 divided VASP's r²SCAN density of our DFT code's structure among the atoms by Bader's method.", "Bader charges, in e, as each element's mean: Sr +1.41, Mg +1.50, Pt −1.36 and Ga +0.37.", "Where an element's atoms differ, their charges by site are: Pt1 −0.91, Pt2 −0.92, Pt3 −1.80, Ga1 +0.25 and Ga2 +0.43."]}], "run_times": {"this_property": ["Our DFT code, r²SCAN single point with Bader charges (10 atoms, 432 k-points): 37 s on 4 vCPUs (AMD EPYC)."]}}